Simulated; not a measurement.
{"material": "HfO2 with Y on 6.25% of the cation sites and Ta on 6.25% of the cation sites, stress-free", "wanted": "its permittivity, stiffness and piezoelectric constants", "series": ["Fluorite oxides with 2 Y on cation sites and 2 Ta on cation sites, in a cell of 32 formula units, stress-free: the host changes", "HfO2 with 2 X on cation sites and 2 Ta on cation sites, in a cell of 32 formula units, stress-free: the element X changes", "HfO2 with 2 Y on cation sites and 2 X on cation sites, in a cell of 32 formula units, stress-free: the element X changes", "HfO2 with n Y on cation sites and n Ta on cation sites, in a cell of 32 formula units, stress-free: the number n changes"], "method": "Plane-wave PAW DFT in our DFT code, at 0 K, in a neutral periodic cell of 32 formula units, Hf28Y2Ta2O64, with a smooth cutoff centred at 570 eV (510 in HSE06). Structures were searched with the learned potential PET-MAD, and relaxed on the forces of r²SCAN+rVV10. The cations are in one fixed quasi-random arrangement. The search for the tetragonal phase leans against forms in which Hf and Zr lose their eighth bond, so such a form can lie lower. The cell's edges are relaxed and its angles held, but for the monoclinic one. Values in r²SCAN, PBEsol, LDA and HSE06 are each relaxed again in that functional, on its own lattice. Gaps are between the last filled and the first empty level on four k-points that include Γ, after a search for lower electronic states. Optical permittivities and Born charges are by perturbation theory, on k-points that our DFT code refines. The ions' harmonic response, the stiffness and the Berry phases are by finite differences on the k-point (¼, ¼, ¼), and in HSE06 on those four points.", "definitions": "Permittivities are relative and at fixed strain, stiffnesses are at fixed field, and piezoelectric constants are the proper ones. All are those of one domain, with no part from moving walls, hopping defects or a change of phase. Axes 1, 2 and 3 are x, y and z, which lie along or near each cell's a, b and c. In the polar phase a is the long axis, and c points along the polarisation as counted from the fluorite structure. The tetragonal phase has a cell like the fluorite's, and its fourfold axis is that of its largest shift, which is usually a. d33f is along c, with the plane across it clamped. A mean is a third of the trace. The effective polar frequency is that at which one vibration with all the Born charges' strength would give the ions' part of the permittivity. The shifts are means along axis 3, for a field or a strain along it, and linearity is tested only there. Coordinations are Hoppe's effective ones.", "known_errors": ["Mean errors of r²SCAN+rVV10 against measurements at room temperature, with marks that were set beforehand: monoclinic and polar fluorites' static permittivity, 17% on 4 values (mark 25%); bulk yttria-stabilised zirconia's static permittivity, 21% on 4 values (mark 20%) and 44% on 1 change with doping, which misses; doped tetragonal and cubic films' static permittivity, 41% on 6 values (mark 25%), which misses; yttria-stabilised zirconia's optical permittivity, 9% on 1 value (mark 10%).", "For HfO2 and its alloys alone, the sizes were off by these amounts: static permittivity −31 to +145% (8 values).", "For ZrO2 and its alloys alone, the sizes were off by these amounts: static permittivity −11 to +27% (6 values); optical permittivity +9% (1 value).", "Laboratories differ by up to about half on these permittivities. Stiffnesses, piezoelectric constants, strained films and uncompensated vacancies weren't checked against measurements.", "Against denser k-meshes, in one or two doped cells, the semilocal permittivities, stiffnesses and e33 moved by 0.2% at most, and the shears' e by under 2%, but the one k-point splits tetragonal HfO2's two equal principal values by up to 6%.", "In 16 polar cells VASP, along our DFT code's patterns of shifts, differed on average by 2.9% in the ions' part of ε33, 3.7% in e33 and 0.6% in C33.", "In 3 doped hafnias, the standard deviation between two or three quasi-random arrangements was 0 to 2% in the monoclinic phase's mean static permittivity, 1 to 5% in the polar one's, 18 to 39% in the tetragonal one's and 7 to 43% in e33.", "In 5 doped zirconias, the standard deviation between two or three quasi-random arrangements was 0 to 1% in the monoclinic phase's mean static permittivity, 1 to 10% in the polar one's, 2 to 7% in the tetragonal one's and 3 to 32% in e33."], "doubts": ["Some of these results are doubtful; see the notes after them."], "phases": {"polar orthorhombic (Pca2₁)": {"mean_static_permittivity": {"r²SCAN+rVV10": 21.6, "r²SCAN": 22.4, "PBEsol": 23.0, "LDA": 21.7, "HSE06": 21.5}, "static_permittivity_11_22_33": {"r²SCAN+rVV10": [19.3, 23.6, 22.0], "r²SCAN": [19.8, 24.7, 22.8], "PBEsol": [20.5, 25.6, 22.9], "LDA": [19.5, 24.2, 21.4], "HSE06": [18.9, 23.5, 22.1]}, "mean_optical_permittivity": {"r²SCAN+rVV10": 4.76, "r²SCAN": 4.73, "PBEsol": 5.17, "LDA": 5.19, "HSE06": 4.44}, "e33_C_per_m2": {"r²SCAN+rVV10": -1.43, "r²SCAN": -1.31, "PBEsol": -1.36, "LDA": -1.5, "HSE06": -1.31}, "e31_C_per_m2": {"r²SCAN+rVV10": -1.63, "r²SCAN": -1.93, "PBEsol": -1.59, "LDA": -1.3, "HSE06": -1.96}, "e32_C_per_m2": {"r²SCAN+rVV10": -1.46, "r²SCAN": -1.47, "PBEsol": -1.4, "LDA": -1.35, "HSE06": -1.42}, "e15_C_per_m2": {"r²SCAN+rVV10": -0.23, "r²SCAN": -0.29, "PBEsol": -0.22, "LDA": -0.15, "HSE06": -0.31}, "e24_C_per_m2": {"r²SCAN+rVV10": 0.67, "r²SCAN": 0.66, "PBEsol": 0.71, "LDA": 0.74, "HSE06": 0.57}, "d33_pm_per_V": {"r²SCAN+rVV10": -2.2, "r²SCAN": -1.7, "PBEsol": -2.1, "LDA": -2.7, "HSE06": -1.7}, "d31_pm_per_V": {"r²SCAN+rVV10": -2.8, "r²SCAN": -4.1, "PBEsol": -2.8, "LDA": -1.5, "HSE06": -4.4}, "d32_pm_per_V": {"r²SCAN+rVV10": -1.8, "r²SCAN": -1.7, "PBEsol": -1.8, "LDA": -1.8, "HSE06": -1.4}, "d15_pm_per_V": {"r²SCAN+rVV10": -2.3, "r²SCAN": -3.3, "PBEsol": -2.5, "LDA": -1.5, "HSE06": -3.5}, "d24_pm_per_V": {"r²SCAN+rVV10": 7.0, "r²SCAN": 7.0, "PBEsol": 8.0, "LDA": 7.9, "HSE06": 5.9}, "d33f_pm_per_V": {"r²SCAN+rVV10": -3.65, "r²SCAN": -3.32, "PBEsol": -3.6, "LDA": -3.84, "HSE06": -3.27}, "C11_C22_C33_GPa": {"r²SCAN+rVV10": [397, 410, 396], "r²SCAN": [370, 407, 398], "PBEsol": [379, 391, 379], "LDA": [419, 411, 392], "HSE06": [364, 414, 405]}, "C23_C13_C12_GPa": {"r²SCAN+rVV10": [133, 117, 154], "r²SCAN": [131, 108, 142], "PBEsol": [130, 117, 149], "LDA": [139, 134, 170], "HSE06": [132, 104, 139]}, "C44_C55_C66_GPa": {"r²SCAN+rVV10": [96, 96, 137], "r²SCAN": [94, 89, 131], "PBEsol": [89, 89, 129], "LDA": [94, 98, 140], "HSE06": [96, 88, 131]}, "Hill_bulk_and_shear_moduli_GPa": {"r²SCAN+rVV10": [223, 117], "r²SCAN": [215, 114], "PBEsol": [215, 110], "LDA": [234, 117], "HSE06": [214, 115]}, "gap_eV": {"r²SCAN+rVV10": 4.24, "r²SCAN": 4.24, "PBEsol": 3.73, "LDA": 3.73, "HSE06": 5.42}, "lattice_constants_A": {"r²SCAN+rVV10": [5.239, 5.03, 5.055], "r²SCAN": [5.255, 5.042, 5.071], "PBEsol": [5.235, 5.029, 5.053], "LDA": [5.189, 4.989, 5.009], "HSE06": [5.252, 5.045, 5.072]}, "what_explains_them_in_r²SCAN+rVV10": {"volume_per_cation_site_A3": 33.3, "density_g_per_cm3": 10.224, "by_element": {"Y": {"coordination": 6.8, "bond_A": 2.256, "bader_charge_e": 2.25, "mean_born_charge_e": 4.0, "shift_against_O_pm_per_MV_per_cm": 0.77, "shift_against_O_pm_per_percent_of_strain": -1.59}, "Hf": {"coordination": 6.8, "bond_A": 2.132, "bader_charge_e": 2.73, "mean_born_charge_e": 5.22, "shift_against_O_pm_per_MV_per_cm": 0.7, "shift_against_O_pm_per_percent_of_strain": -1.03}, "Ta": {"coordination": 6.6, "bond_A": 2.045, "bader_charge_e": 3.04, "mean_born_charge_e": 6.18, "shift_against_O_pm_per_MV_per_cm": 0.65, "shift_against_O_pm_per_percent_of_strain": -0.95}, "O": {"coordination": 3.4, "bond_A": 2.129, "bader_charge_e": -1.36, "mean_born_charge_e": -2.6}}, "largest_shear_stress_that_the_held_shape_leaves_GPa": 0.5, "anions'_mean_polar_shift_A": 0.285, "effective_polar_frequency_per_cm": 306, "ions'_part_of_the_permittivity_33": {"linear": 17.3, "between fields of ±1 MV/cm": 17.3}, "with_the_ions_clamped": {"e33_C_per_m2": 0.62, "C33_GPa": 451}, "ions'_part_of_e33_C_per_m2": {"linear": -2.06, "between strains of ±0.5%": -2.06}}}, "tetragonal (P4₂/nmc)": {"mean_static_permittivity": {"r²SCAN+rVV10": 41.9, "r²SCAN": 54.8, "PBEsol": 45.1, "LDA": 84.2, "HSE06": 41.8}, "static_permittivity's_principal_values": {"r²SCAN+rVV10": [20.0, 49.6, 56.0], "r²SCAN": [20.0, 56.0, 88.4], "PBEsol": [21.5, 52.4, 61.5], "LDA": [21.6, 54.9, 176.1], "HSE06": [20.0, 48.9, 56.4]}, "mean_optical_permittivity": {"r²SCAN+rVV10": 4.76, "r²SCAN": 4.73, "PBEsol": 5.18, "LDA": 5.23, "HSE06": 4.44}, "Hill_bulk_and_shear_moduli_GPa": {"r²SCAN+rVV10": [198, 62]}, "gap_eV": {"r²SCAN+rVV10": 4.35, "r²SCAN": 4.37, "PBEsol": 3.86, "LDA": 3.82, "HSE06": 5.55}, "lattice_constants_A": {"r²SCAN+rVV10": [5.186, 5.072, 5.07], "r²SCAN": [5.213, 5.081, 5.084], "PBEsol": [5.178, 5.069, 5.068], "LDA": [5.1, 5.036, 5.017], "HSE06": [5.206, 5.08, 5.086]}, "share_of_Hf_and_Zr_with_eight_bonds_of_those_that_vacancies_allow": {"r²SCAN+rVV10": 0.61, "r²SCAN": 0.54, "PBEsol": 0.64, "LDA": 1.0, "HSE06": 0.54}, "what_explains_them_in_r²SCAN+rVV10": {"volume_per_cation_site_A3": 33.34, "density_g_per_cm3": 10.211, "by_element": {"Y": {"coordination": 7.7, "bond_A": 2.309, "bader_charge_e": 2.26, "mean_born_charge_e": 4.0, "shift_against_O_pm_per_MV_per_cm": 1.99}, "Hf": {"coordination": 6.6, "bond_A": 2.134, "bader_charge_e": 2.74, "mean_born_charge_e": 5.27, "shift_against_O_pm_per_MV_per_cm": 2.15}, "Ta": {"coordination": 5.3, "bond_A": 1.974, "bader_charge_e": 3.02, "mean_born_charge_e": 6.18, "shift_against_O_pm_per_MV_per_cm": 1.41}, "O": {"coordination": 3.2, "bond_A": 2.129, "bader_charge_e": -1.36, "mean_born_charge_e": -2.62}}, "largest_shear_stress_that_the_held_shape_leaves_GPa": 0.6, "anions'_mean_tetragonal_shift_along_a_b_c_A": [0.27, 0.08, 0.01], "effective_polar_frequency_per_cm": 207, "ions'_part_of_the_permittivity_33": {"linear": 50.7, "between fields of ±1 MV/cm": 51.3}}}, "monoclinic (P2₁/c)": {"mean_static_permittivity": {"r²SCAN+rVV10": 17.9, "r²SCAN": 18.3, "PBEsol": 18.8, "LDA": 18.0, "HSE06": 17.6}, "static_permittivity's_principal_values": {"r²SCAN+rVV10": [14.5, 18.7, 20.4], "r²SCAN": [14.9, 19.1, 20.8], "PBEsol": [15.3, 19.5, 21.6], "LDA": [14.5, 18.7, 20.6], "HSE06": [14.7, 18.2, 19.9]}, "mean_optical_permittivity": {"r²SCAN+rVV10": 4.61, "r²SCAN": 4.57, "PBEsol": 4.98, "LDA": 5.02, "HSE06": 4.29}, "Hill_bulk_and_shear_moduli_GPa": {"r²SCAN+rVV10": [183, 100]}, "gap_eV": {"r²SCAN+rVV10": 4.13, "r²SCAN": 4.1, "PBEsol": 3.59, "LDA": 3.59, "HSE06": 5.25}, "lattice_constants_A": {"r²SCAN+rVV10": [5.266, 5.1, 5.195], "r²SCAN": [5.303, 5.124, 5.192], "PBEsol": [5.279, 5.108, 5.184], "LDA": [5.219, 5.058, 5.153], "HSE06": [5.311, 5.137, 5.182]}, "what_explains_them_in_r²SCAN+rVV10": {"angles_deg": [90.0, 90.0, 99.2], "volume_per_cation_site_A3": 34.43, "density_g_per_cm3": 9.888, "by_element": {"Y": {"coordination": 6.7, "bond_A": 2.245, "bader_charge_e": 2.24, "mean_born_charge_e": 3.95, "shift_against_O_pm_per_MV_per_cm": 0.45}, "Hf": {"coordination": 6.7, "bond_A": 2.127, "bader_charge_e": 2.72, "mean_born_charge_e": 5.15, "shift_against_O_pm_per_MV_per_cm": 0.51}, "Ta": {"coordination": 6.6, "bond_A": 2.044, "bader_charge_e": 3.04, "mean_born_charge_e": 6.2, "shift_against_O_pm_per_MV_per_cm": 0.57}, "O": {"coordination": 3.4, "bond_A": 2.126, "bader_charge_e": -1.36, "mean_born_charge_e": -2.57}}, "largest_shear_stress_that_the_held_shape_leaves_GPa": 0.7, "effective_polar_frequency_per_cm": 341, "ions'_part_of_the_permittivity_33": {"linear": 14.0, "between fields of ±1 MV/cm": 14.0}}}}, "changes": {"from": "HfO2, stress-free", "the polar phase's mean static permittivity": {"r²SCAN+rVV10": 0.7, "r²SCAN": 0.8, "PBEsol": 0.7, "LDA": 0.6, "HSE06": 0.7, "methods_agree_on_the_sign": "yes"}, "the polar phase's e33, in C/m²": {"r²SCAN+rVV10": -0.03, "r²SCAN": -0.04, "PBEsol": -0.02, "LDA": -0.03, "HSE06": -0.01, "methods_agree_on_the_sign": "too close to tell"}, "the polar phase's d33 with its plane clamped, in pm/V": {"r²SCAN+rVV10": -0.23, "r²SCAN": -0.22, "PBEsol": -0.18, "LDA": -0.2, "HSE06": -0.16, "methods_agree_on_the_sign": "yes"}, "the tetragonal phase's mean static permittivity": {"r²SCAN+rVV10": -37.7, "r²SCAN": -67.3, "PBEsol": -40.3, "LDA": 28.0, "HSE06": -39.5, "methods_agree_on_the_sign": "no"}, "the monoclinic phase's mean static permittivity": {"r²SCAN+rVV10": 0.6, "r²SCAN": 0.7, "PBEsol": 0.6, "LDA": 0.5, "HSE06": 0.6, "methods_agree_on_the_sign": "yes"}}, "r²SCAN+rVV10_structure_of_the_polar_phase": {"cell_A": [[10.477, 0.0, 0.0], [0.0, 10.06, 0.0], [0.0, 0.0, 10.11]], "fractional_positions": {"Y": "0.9871 0.9928 0.9989; 0.4864 0.4958 0.4996", "Hf": "0.9829 0.9914 0.4998; 0.0158 0.7579 0.7486; 0.0148 0.7589 0.2504; 0.9848 0.4908 0.0002; 0.9841 0.4915 0.5002; 0.0173 0.2580 0.7472; 0.0183 0.2593 0.2507; 0.7659 0.9910 0.7513; 0.7663 0.9899 0.2499; 0.7356 0.7598 0.0026; 0.7328 0.7615 0.5026; 0.7666 0.4915 0.2484; 0.7318 0.2572 0.0018; 0.7349 0.2568 0.4982; 0.4830 0.9904 0.9994; 0.4844 0.9919 0.5023; 0.5146 0.7592 0.7494; 0.5163 0.7603 0.2491; 0.4835 0.4924 0.0000; 0.5146 0.2585 0.7501; 0.2653 0.9893 0.7501; 0.2641 0.9905 0.2482; 0.2332 0.7562 0.9980; 0.2321 0.7593 0.4988; 0.2660 0.4894 0.7500; 0.2666 0.4923 0.2500; 0.2328 0.2585 0.0011; 0.2350 0.2588 0.5005", "Ta": "0.7671 0.4902 0.7515; 0.5157 0.2586 0.2512", "O": "0.8640 0.8474 0.8699; 0.8812 0.8557 0.6243; 0.8673 0.8559 0.3763; 0.8744 0.8471 0.1298; 0.9306 0.5825 0.8125; 0.8117 0.5869 0.5777; 0.9315 0.5897 0.3207; 0.8145 0.5861 0.0671; 0.8598 0.3585 0.8719; 0.8834 0.3571 0.6261; 0.8657 0.3568 0.3756; 0.8837 0.3555 0.1241; 0.9280 0.0935 0.8068; 0.8133 0.0888 0.5651; 0.9315 0.0916 0.3194; 0.8077 0.0928 0.0745; 0.6174 0.8884 0.8757; 0.6316 0.9040 0.6258; 0.6172 0.8956 0.3756; 0.6309 0.8969 0.1246; 0.6869 0.6488 0.8157; 0.5687 0.6755 0.5737; 0.6809 0.6561 0.3247; 0.5679 0.6606 0.0682; 0.6190 0.3990 0.8726; 0.6446 0.3920 0.6312; 0.6167 0.3841 0.3664; 0.6303 0.3923 0.1255; 0.6779 0.1567 0.8262; 0.5640 0.1650 0.5675; 0.6775 0.1602 0.3151; 0.5590 0.1642 0.0764; 0.3674 0.8547 0.8754; 0.3827 0.8566 0.6261; 0.3668 0.8603 0.3748; 0.3849 0.8544 0.1238; 0.4344 0.5897 0.8188; 0.3081 0.5946 0.5755; 0.4289 0.5937 0.3067; 0.3146 0.5851 0.0644; 0.3687 0.3553 0.8777; 0.3769 0.3483 0.6290; 0.3690 0.3467 0.3679; 0.3875 0.3514 0.1277; 0.4331 0.0888 0.8183; 0.3154 0.0872 0.5658; 0.4377 0.0967 0.3138; 0.3144 0.0866 0.0667; 0.1232 0.8875 0.8686; 0.1312 0.8948 0.6231; 0.1148 0.8963 0.3740; 0.1389 0.8864 0.1289; 0.1782 0.6535 0.8210; 0.0605 0.6634 0.5661; 0.1815 0.6597 0.3201; 0.0621 0.6611 0.0672; 0.1148 0.3912 0.8755; 0.1315 0.3965 0.6247; 0.1185 0.3955 0.3763; 0.1343 0.4013 0.1251; 0.1816 0.1574 0.8217; 0.0664 0.1620 0.5677; 0.1844 0.1590 0.3201; 0.0703 0.1714 0.0763"}}, "notes_on_the_results": {"doubts": ["In r²SCAN+rVV10, r²SCAN, PBEsol and HSE06 the tetragonal cell has distorted with the cell's own period, and only 54 to 64% of the Hf and Zr that could have eight bonds keep them. That can halve its permittivity. The other methods are in a less distorted form.", "The methods disagree widely on the tetragonal phase's mean static permittivity: from 41.8 to 84.2.", "The tetragonal phase's atoms moved further after its cell was relaxed, which leaves a stress of 0.5 GPa in LDA."]}, "run_times": ["one phase's search with PET-MAD, and its r²SCAN+rVV10 relaxations in our DFT code, 6 runs (96 atoms): 222 to 580 s each on 4 vCPUs (AMD EPYC).", "r²SCAN+rVV10 relaxations and responses to fields and strains, for 3 phases, in our DFT code (96 atoms): 2,911 s on 16 vCPUs (AMD EPYC).", "the phases relaxed again in r²SCAN, in our DFT code, with steps from PET-MAD (96 atoms): 234 s on 4 vCPUs (AMD EPYC).", "r²SCAN relaxations and responses to fields and strains, for 3 phases, in our DFT code (96 atoms): 1,492 s on 16 vCPUs (AMD EPYC).", "the phases relaxed again in PBEsol, in our DFT code, with steps from PET-MAD (96 atoms): 134 s on 4 vCPUs (AMD EPYC).", "PBEsol relaxations and responses to fields and strains, for 3 phases, in our DFT code (96 atoms): 1,074 s on 16 vCPUs (AMD EPYC).", "the phases relaxed again in LDA, in our DFT code, with steps from PET-MAD (96 atoms): 244 s on 4 vCPUs (AMD EPYC).", "LDA relaxations and responses to fields and strains, for 3 phases, in our DFT code (96 atoms): 1,378 s on 16 vCPUs (AMD EPYC).", "HSE06 relaxations and responses to fields and strains, for 3 phases, in our DFT code (96 atoms): 496 s on one H200."]}